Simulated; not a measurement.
{"formula": "CeCo4B4", "space_group": "P4_2/nmc", "property": "electric field gradients and quadrupole couplings", "method": {"name": "r²SCAN", "program": "dft", "known_error": "In our tests on 74 crystals, none a known magnet or with a U, 83 quadrupole couplings lay typically 10% from the measured ones, but small ones can be far off, and in four salts with nearly degenerate d orbitals Fe's Mössbauer splittings were mostly 1.6 to 3 times too large."}, "notes": ["The gradients are for atoms at rest. Vzz is the tensor's principal value of largest size. A coupling is the size of eQVzz/h, for the isotope's tabulated quadrupole moment Q (Stone, IAEA, INDC(NDS)-0833, 2021).", "Spin–orbit coupling is left out, which can move the gradients at and beside Ce. In our tests it moved some heavy elements' by next to nothing, and Bi's in Bi₂Se₃ by over half.", "The gradients are those of the magnetic state, whose order, uneven filling of the orbitals or slight distortion can give a site a gradient or an asymmetry that the structure's symmetry forbids. Where it makes a site's atoms differ, the largest is given. An NQR line leaves out the hyperfine field of that order, which would split it.", "The remaining notes are on the crystal's structure and ground state.", "r²SCAN leaves the 4f electron of trivalent Ce at the Fermi level, which can make an insulator a metal. A partly filled 4f shell has several states in r²SCAN, and a calculation can end in one that is up to 0.1 eV per atom above the lowest. r²SCAN puts the magnetic metals Cr, Fe and Co too low in energy beside many of their compounds, so one that has been made can seem unstable, most of all where that element is among its competing phases.", "r²SCAN can give a metal moments that are too large, or that the real one lacks, and can choose the wrong order."], "caution": "Some of these results are doubtful; see the notes after them.", "structure": {"origin_choice": 2, "cell": {"a": 5.043, "c": 6.986}, "sites": [["Ce", "2a", 0.75, 0.25, 0.75], ["Co", "8g", 0.25, 0.5042, 0.6158], ["B", "8g", 0.25, 0.0768, 0.9097]], "relaxed_in": "r²SCAN", "starting_structure": "a measured one from the Crystallography Open Database"}, "values": {"sites": {"Ce": {"Vzz_1e21_V_per_m2": null}, "Co": {"Vzz_1e21_V_per_m2": 1.68, "asymmetry": 0.95, "isotope": "59Co", "quadrupole_coupling_size_MHz": 17.0, "highest_NQR_line_MHz": 3.29}, "B": {"Vzz_1e21_V_per_m2": -0.46, "asymmetry": 0.35, "Vzz_axis": "at 23° to its shortest bond (to B)", "isotope": "11B", "quadrupole_coupling_size_MHz": 0.448, "highest_NQR_line_MHz": 0.229}}}, "ground_state": {"method": "r²SCAN", "program": "dft", "energy_above_hull_meV_per_atom": 5, "magnetic_order": "antiferromagnetic"}, "notes_on_the_results": {"notes": ["In 10²¹ V/m², Vzz comes out as −4.03 (asymmetry 0.00) at Ce. That isn't given as a value, since the f shell may be partly filled, and this calculation can't be relied on for which of its orbitals are filled.", "By Löwdin's projections, B's p orbital along the axis of Vzz holds 0.93 electrons, and the two across it 0.88 each on average. These counts move charge from anions to cations, so they compare only between sites with like neighbours, and to about 0.03 electron. In our tests an imbalance of under 0.2 electron followed the gradient poorly.", "At Co, a coarser mesh of k-points may change the gradient by up to a quarter, or by 0.04 × 10²¹ V/m² where it is small.", "Where the asymmetry is near 1, Vzz's sign and axis say little.", "The remaining notes are on the crystal's structure and ground state.", "In its magnetic order, a distortion shifts atoms by up to 0.03 Å, which is averaged out in the structure that is given."]}, "run_times": {"this_property": ["r²SCAN single point with electric field gradients, 2 runs (36 atoms, spin-polarised): 46 s (144 k-points) and 66 s (300 k-points) on 16 vCPUs (AMD EPYC).", "r²SCAN single point (36 atoms, 245 k-points, spin-polarised): 66 s on 16 vCPUs (AMD EPYC).", "Together these used 47 vCPU-minutes."]}}